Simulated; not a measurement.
{"material": "amorphous Ta₀.₉Be₀.₁O₂.₀₁N₀.₂₂ on monolayer WSe₂", "family": "amorphous insulators on monolayer channels", "design": {"channel": "WSe2", "host": "Ta", "guest": "Be", "share": 0.1, "nitrogen": 0.1}, "what": "one cell of amorphous Ta₀.₉Be₀.₁O₂.₀₁N₀.₂₂", "formula": "Be3Ta27N7O60", "method": "Quenched from the melt with the learned potential PET-MAD, which also gave the vibrations, and relaxed with its cell in r²SCAN (our DFT code). The gap with vibrations is from one snapshot, so its difference from the gap at rest is noisy. A gap is at Γ. It passes over one filled level for every 20 anions, and up to as many empty ones that are spread over fewer than ten atoms. The optical permittivity is from r²SCAN in VASP.", "check_against_measurements": {"summary": "This method failed its check, against 20 barriers for holes by photoemission on MoS₂ and WS₂ of one or more layers. A change of insulator was 1.31 eV off (root mean square), where 0.5 was allowed and predicting no change gives 1.28. The values were 1.0 eV off, and the worst, one each of TiO₂ and ZnO, 2.5 eV. Three changes of channel on silica were 0.95 eV off, against 0.57. Six conduction edges by internal photoemission were from 0.4 eV too low to 1.4 eV too high. These figures are from before hydrogen was tethered to the anions in the melt. The channel's gap, which the barrier for electrons subtracts, is unchecked, as are the density, the permittivity and the bonds.", "properties": {}}, "caveats": ["By our own rule, a cell is partly crystallised if its cations' strongest Bragg peak is over half a perfect crystal's. Glassy ones have 0.15 to 0.4 of it, and some lie between.", "The hybrid's gaps of these glasses can miss those of real films by about 2 eV either way. Silica's is 9.9 eV against a measured 8.9 (Afanas'ev and Stesmans, 2000)."], "quench_ps": 13.8, "partly_crystallised": false, "density_g_cm3": 7.312, "optical_permittivity_zz": 4.433, "gap_ev": {"r2scan": 3.416, "hse06": 4.297, "dielectric_dependent_pbe0": 4.854, "dielectric_dependent_pbe0_with_vibrations": 4.544}, "cations": {"Be": {"anions_around": 3.333, "median_bond_angstrom": 1.59}, "Ta": {"anions_around": 5.556, "median_bond_angstrom": 1.955}}, "largest_force_left_ev_angstrom": 0.057, "structure_from_learned_potential": {"lattice_angstrom": [[11.003, 0.0, 0.0], [0.0, 11.003, 0.0], [0.0, 0.0, 11.003]], "sites_fractional": [["O", 0.2548, 0.6691, 0.3285], ["Ta", 0.8944, 0.291, 0.2134], ["Be", 0.3373, 0.5079, 0.6335], ["Be", 0.4664, 0.1765, 0.1661], ["O", 0.7941, 0.7346, 0.6708], ["O", 0.9974, 0.6389, 0.3463], ["O", 0.6053, 0.6639, 0.5337], ["Ta", 0.3264, 0.3587, 0.8708], ["O", 0.8013, 0.1777, 0.9129], ["Ta", 0.6321, 0.1255, 0.927], ["O", 0.627, 0.3011, 0.4977], ["O", 0.4219, 0.5176, 0.2313], ["Ta", 0.1255, 0.0056, 0.5216], ["O", 0.5363, 0.2009, 0.0384], ["O", 0.5811, 0.7324, 0.2871], ["O", 0.9636, 0.9436, 0.4883], ["O", 0.1784, 0.437, 0.2496], ["Ta", 0.5288, 0.8902, 0.284], ["O", 0.2831, 0.6348, 0.5934], ["O", 0.9382, 0.4582, 0.7999], ["O", 0.3784, 0.2127, 0.7843], ["Ta", 0.567, 0.8703, 0.9719], ["O", 0.6888, 0.4928, 0.7102], ["Ta", 0.861, 0.5744, 0.6934], ["O", 0.285, 0.4629, 0.0183], ["Ta", 0.6233, 0.4794, 0.5487], ["Ta", 0.2087, 0.7848, 0.0182], ["N", 0.507, 0.1059, 0.5477], ["O", 0.102, 0.1534, 0.4401], ["O", 0.3243, 0.1542, 0.1532], ["O", 0.6468, 0.5247, 0.3702], ["O", 0.8412, 0.1303, 0.2007], ["O", 0.0877, 0.2157, 0.2073], ["N", 0.1021, 0.6786, 0.1037], ["Ta", 0.4816, 0.2121, 0.4081], ["Ta", 0.1788, 0.1313, 0.0812], ["O", 0.9864, 0.7056, 0.7897], ["O", 0.0281, 0.5919, 0.6063], ["N", 0.8296, 0.4966, 0.5343], ["Ta", 0.4262, 0.0634, 0.699], ["O", 0.7192, 0.3937, 0.9124], ["O", 0.4766, 0.8996, 0.1247], ["O", 0.2141, 0.2362, 0.956], ["Ta", 0.9486, 0.7088, 0.1907], ["Ta", 0.6881, 0.1255, 0.5734], ["Ta", 0.8421, 0.7916, 0.8576], ["Ta", 0.6131, 0.5467, 0.894], ["O", 0.7814, 0.7554, 0.4116], ["N", 0.6953, 0.9872, 0.0251], ["Ta", 0.6079, 0.7833, 0.6739], ["O", 0.4605, 0.4641, 0.5835], ["O", 0.4844, 0.0, 0.8882], ["O", 0.4894, 0.0836, 0.2921], ["O", 0.6123, 0.1304, 0.7512], ["O", 0.9452, 0.3684, 0.0683], ["Ta", 0.8619, 0.986, 0.1068], ["Ta", 0.277, 0.7731, 0.4534], ["O", 0.2195, 0.7528, 0.8493], ["N", 0.3254, 0.2706, 0.416], ["O", 0.7786, 0.6221, 0.8745], ["O", 0.8374, 0.6017, 0.1587], ["O", 0.9976, 0.053, 0.0382], ["O", 0.2824, 0.0381, 0.6157], ["Ta", 0.1474, 0.6988, 0.6974], ["O", 0.2653, 0.4505, 0.7448], ["Ta", 0.2701, 0.5529, 0.1646], ["O", 0.8304, 0.1762, 0.6652], ["O", 0.7448, 0.3589, 0.2171], ["O", 0.5709, 0.7016, 0.9824], ["O", 0.4811, 0.4311, 0.8692], ["O", 0.5404, 0.657, 0.765], ["N", 0.1541, 0.8275, 0.5971], ["O", 0.9069, 0.95, 0.8285], ["O", 0.5176, 0.2993, 0.2479], ["O", 0.1268, 0.4131, 0.4934], ["O", 0.1982, 0.9143, 0.3882], ["Ta", 0.809, 0.919, 0.4194], ["Ta", 0.9397, 0.1088, 0.7749], ["Be", 0.6596, 0.6768, 0.3935], ["O", 0.8838, 0.8126, 0.03], ["O", 0.2071, 0.9532, 0.0503], ["O", 0.0658, 0.0645, 0.679], ["O", 0.4751, 0.891, 0.6779], ["O", 0.3396, 0.7085, 0.0817], ["N", 0.6782, 0.85, 0.8271], ["O", 0.604, 0.5045, 0.0673], ["Ta", 0.9821, 0.5093, 0.4552], ["Ta", 0.1657, 0.3011, 0.3672], ["O", 0.0091, 0.2416, 0.85], ["Ta", 0.5865, 0.4546, 0.2224], ["O", 0.7018, 0.9408, 0.5675], ["Ta", 0.8798, 0.3474, 0.913], ["O", 0.9597, 0.3591, 0.355], ["O", 0.9138, 0.8868, 0.2448], ["O", 0.426, 0.8505, 0.4256], ["O", 0.7748, 0.1086, 0.4326], ["O", 0.6896, 0.9471, 0.288]]}, "structure_after_r2scan": {"lattice_angstrom": [[11.314, -0.144, 0.359], [-0.144, 10.878, 0.193], [0.359, 0.193, 11.034]], "sites_fractional": [["O", 0.2747, 0.6473, 0.3397], ["Ta", 0.9052, 0.2909, 0.2137], ["Be", 0.3509, 0.5105, 0.6468], ["Be", 0.4214, 0.1319, 0.1324], ["O", 0.8007, 0.7396, 0.6864], ["O", 0.9823, 0.6329, 0.3308], ["O", 0.6261, 0.6881, 0.5468], ["Ta", 0.3535, 0.3436, 0.8761], ["O", 0.8183, 0.1172, 0.9163], ["Ta", 0.6172, 0.1423, 0.9218], ["O", 0.6791, 0.3233, 0.5594], ["O", 0.4681, 0.5303, 0.2256], ["Ta", 0.1268, 0.992, 0.5056], ["O", 0.4837, 0.1985, 0.0146], ["O", 0.5922, 0.7406, 0.298], ["O", 0.9665, 0.9482, 0.4721], ["O", 0.1904, 0.4392, 0.2345], ["Ta", 0.5245, 0.8897, 0.2943], ["O", 0.283, 0.6288, 0.6049], ["O", 0.9013, 0.427, 0.7903], ["O", 0.3869, 0.2057, 0.7714], ["Ta", 0.5591, 0.8747, 0.9861], ["O", 0.6903, 0.514, 0.7241], ["Ta", 0.8651, 0.575, 0.6987], ["O", 0.3337, 0.4466, 0.0289], ["Ta", 0.6338, 0.4961, 0.5622], ["Ta", 0.1714, 0.7867, 0.0181], ["N", 0.5277, 0.1344, 0.5259], ["O", 0.124, 0.1414, 0.4189], ["O", 0.2879, 0.1282, 0.1592], ["O", 0.6588, 0.5425, 0.3907], ["O", 0.8189, 0.1459, 0.1887], ["O", 0.074, 0.2222, 0.1984], ["N", 0.0272, 0.7345, 0.0943], ["Ta", 0.48, 0.2128, 0.3716], ["Ta", 0.1576, 0.1277, 0.0708], ["O", 0.9789, 0.6783, 0.7945], ["O", 0.0339, 0.5832, 0.6035], ["N", 0.8367, 0.5103, 0.5377], ["Ta", 0.4274, 0.0716, 0.6646], ["O", 0.7043, 0.2998, 0.9172], ["O", 0.4635, 0.8751, 0.1417], ["O", 0.2167, 0.2397, 0.9527], ["Ta", 0.8957, 0.7326, 0.2154], ["Ta", 0.7001, 0.1555, 0.5779], ["Ta", 0.8342, 0.783, 0.8695], ["Ta", 0.6059, 0.5612, 0.8958], ["O", 0.7958, 0.7688, 0.3901], ["N", 0.6597, 0.0113, 0.0405], ["Ta", 0.6218, 0.8035, 0.6825], ["O", 0.4724, 0.4744, 0.5892], ["O", 0.476, 0.9831, 0.9008], ["O", 0.4775, 0.0892, 0.2553], ["O", 0.6119, 0.1243, 0.7479], ["O", 0.9362, 0.3558, 0.05], ["Ta", 0.8366, 0.0091, 0.0834], ["Ta", 0.2788, 0.7569, 0.4578], ["O", 0.1949, 0.7396, 0.8548], ["N", 0.3327, 0.2831, 0.3825], ["O", 0.7771, 0.6112, 0.8937], ["O", 0.7752, 0.6245, 0.1837], ["O", 0.9933, 0.0593, 0.0364], ["O", 0.2957, 0.0396, 0.5823], ["Ta", 0.1398, 0.6876, 0.7027], ["O", 0.2892, 0.4449, 0.7637], ["Ta", 0.318, 0.5385, 0.1689], ["O", 0.8406, 0.1437, 0.6734], ["O", 0.7781, 0.3901, 0.2286], ["O", 0.5485, 0.6927, 0.9931], ["O", 0.5047, 0.4248, 0.8602], ["O", 0.5377, 0.6761, 0.7712], ["N", 0.1515, 0.8203, 0.599], ["O", 0.9478, 0.9155, 0.8322], ["O", 0.5748, 0.335, 0.2955], ["O", 0.1301, 0.4079, 0.4838], ["O", 0.2025, 0.8918, 0.3814], ["Ta", 0.8088, 0.9432, 0.4174], ["Ta", 0.9532, 0.0802, 0.7707], ["Be", 0.6712, 0.6921, 0.4043], ["O", 0.8202, 0.832, 0.0394], ["O", 0.1953, 0.9568, 0.0257], ["O", 0.079, 0.059, 0.6623], ["O", 0.4906, 0.9092, 0.6728], ["O", 0.284, 0.6931, 0.0943], ["N", 0.6865, 0.8587, 0.8396], ["O", 0.6309, 0.4809, 0.0525], ["Ta", 0.9851, 0.5074, 0.4516], ["Ta", 0.1718, 0.3049, 0.3574], ["O", 0.011, 0.2231, 0.8392], ["Ta", 0.6396, 0.4942, 0.2198], ["O", 0.7137, 0.9432, 0.5678], ["Ta", 0.8741, 0.3046, 0.9077], ["O", 0.9666, 0.3582, 0.3565], ["O", 0.8857, 0.9178, 0.2335], ["O", 0.4238, 0.8453, 0.4373], ["O", 0.7928, 0.1288, 0.4344], ["O", 0.6675, 0.969, 0.3219]]}, "run_times": ["r²SCAN and HSE06 on the channel in our DFT code, 2 runs (3 to 12 atoms): 24 to 45 s each on 16 vCPUs (AMD EPYC, Intel Xeon).", "melt, quench and vibrations of the glass with PET-MAD, 6 runs (97 atoms): 979 to 2,559 s each on 4 vCPUs (AMD EPYC, Intel Xeon).", "r²SCAN relaxation of the glass in our DFT code, 6 runs (97 atoms): 176 to 738 s each on 16 vCPUs (AMD EPYC, Intel Xeon).", "levels of the glass in our DFT code, once with HSE06 and twice with dielectric-dependent PBE0, 6 runs (97 atoms): 195 to 451 s each on 16 vCPUs (AMD EPYC).", "melt and quench of the film with PET-MAD, 16 runs (138 atoms): 1,253 to 2,501 s each on 4 vCPUs (AMD EPYC, Intel Xeon).", "relaxation of the sheet on the film with PET-MAD and D3, 16 runs (174 atoms): 424 to 708 s each on 4 vCPUs (AMD EPYC, Intel Xeon).", "r²SCAN+rVV10 relaxation of the stack in our DFT code, 16 runs (174 atoms): 92 to 639 s each on 16 vCPUs (AMD EPYC, Intel Xeon)."]}